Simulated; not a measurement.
{"formula": "SrMg2Hf2O7", "space_group": "I4/mmm", "property": "electric field gradients and quadrupole couplings", "method": {"name": "r²SCAN", "program": "dft", "known_error": "In our tests on 74 crystals, 83 quadrupole couplings of various elements lay typically 10% from the measured ones, and within 25% four times in five, though small ones can be far off."}, "notes": ["The gradients are for atoms at rest. Vzz is the tensor's principal value of largest size. A coupling is the size of eQVzz/h, for the isotope's tabulated quadrupole moment Q (Stone, IAEA, INDC(NDS)-0833, 2021). A site's number counts its element's sites in the structure's order.", "Spin–orbit coupling is left out, which can move the gradients at and beside Hf. In our tests it moved some heavy elements' by next to nothing, and Bi's in Bi₂Se₃ by over half.", "The remaining notes are on the crystal's structure and ground state.", "The gap in r²SCAN is typically 20 to 30% too narrow, by our tests."], "values": {"sites": {"Sr": {"Vzz_1e21_V_per_m2": -2.18, "asymmetry": 0.0, "isotope": "87Sr", "quadrupole_coupling_size_MHz": 16.1, "highest_NQR_line_MHz": 2.68}, "Mg": {"Vzz_1e21_V_per_m2": 1.6, "asymmetry": 0.0, "Vzz_axis": "along c (towards a neighbouring O)", "isotope": "25Mg", "quadrupole_coupling_size_MHz": 7.7, "highest_NQR_line_MHz": 2.31}, "Hf": {"Vzz_1e21_V_per_m2": 0.62, "asymmetry": 0.0, "isotope": "177Hf", "quadrupole_coupling_size_MHz": 50.2, "highest_NQR_line_MHz": 10.8}, "O1": {"Vzz_1e21_V_per_m2": -2.04, "asymmetry": 0.0, "isotope": "17O", "quadrupole_coupling_size_MHz": 1.26, "highest_NQR_line_MHz": 0.379}, "O2": {"Vzz_1e21_V_per_m2": -2.26, "asymmetry": 0.0, "isotope": "17O", "quadrupole_coupling_size_MHz": 1.4, "highest_NQR_line_MHz": 0.42}, "O3": {"Vzz_1e21_V_per_m2": 2.56, "asymmetry": 0.38, "isotope": "17O", "quadrupole_coupling_size_MHz": 1.58, "highest_NQR_line_MHz": 0.462}}}, "structure": {"cell": {"a": 4.136, "c": 17.422}, "sites": [["Sr", "2a", 0, 0, 0], ["Mg", "4d", 0, 0.5, 0.25], ["Hf", "4e", 0, 0, 0.3838], ["O", "2b", 0, 0, 0.5], ["O", "4e", 0, 0, 0.263], ["O", "8g", 0, 0.5, 0.1196]], "relaxed_in": "r²SCAN", "starting_structure": "a calculated one from the Alexandria database"}, "ground_state": {"method": "r²SCAN", "program": "dft", "energy_above_hull_meV_per_atom": 74, "magnetic_order": "none"}, "run_times": {"this_property": ["r²SCAN single point with electric field gradients (12 atoms, 243 k-points): 12 s on 4 vCPUs (AMD EPYC)."]}}